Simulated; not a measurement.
{"formula": "AlI3", "space_group": "P2_1/c", "property": "relaxed structure and ground state", "method": {"name": "HSEsol", "program": "dft", "in_general": "The crystal is relaxed with density functional theory in a plane-wave PAW code, using HSEsol, a hybrid of PBEsol with a quarter of exact exchange at short range, with spin. DFT starts from a learned potential's guess (PET-MAD or PET-OMat) where that lies near the starting structure, and from the starting structure too where the guess goes far. A few collinear magnetic orders are tried wherever a moment survives, and the relaxation keeps the starting symmetry unless such an order lowers it. All this is at 0 K, for perfectly ordered crystals, without zero-point energy, spin–orbit coupling, a Hubbard U or long-range dispersion forces. Here r²SCAN relaxes each crystal first and searches its magnetic orders. HSEsol then relaxes it again on a coarser k-mesh, and its energy is corrected to the usual mesh by the change that r²SCAN shows between the two. In HSE06, where we tested it, that leaves an error of about 2 meV per atom in an insulator, and up to 20 in a metal. Where both functionals give a crystal no moments and a gap of over 0.15 eV, and r²SCAN shows that the coarser mesh displaces its structure, that is corrected in the same way.", "caveats": ["Spin–orbit coupling, which is left out, may narrow this gap. In our tests on 207 iodides, pooled over methods from PBE and r²SCAN to hybrids and G₀W₀, it took 0.2 eV off the gap in the median, and up to 0.5.", "HSEsol keeps HSE06's screening length, which HSE06's authors chose partly by its agreement with 13 solids' measured band gaps, and this crystal may have been among them."]}, "structure": {"cell": {"a": 9.686, "b": 6.192, "c": 11.999, "beta": 107.9}, "sites": [["Al", "4e", 0.1919, 0.0027, 0.0475], ["I", "4e", 0.0012, 0.7238, 0.3847], ["I", "4e", 0.323, 0.2536, 0.4523], ["I", "4e", 0.3273, 0.7375, 0.7078]], "relaxed_in": "HSEsol", "starting_structure": "a measured one from the Crystallography Open Database", "before_relaxation": {"space_group": "P2_1/c", "cell": {"a": 9.591, "b": 6.069, "c": 11.902, "beta": 108.05}, "sites": [["Al", "4e", 0.1947, 0.0019, 0.0485], ["I", "4e", 0.0008, 0.7312, 0.3833], ["I", "4e", 0.3274, 0.2495, 0.4538], ["I", "4e", 0.3295, 0.7448, 0.7094]]}}, "values": {"volume_Å3_per_atom": 42.8, "density_g_per_cm3": 3.95, "formation_energy_eV_per_atom": -0.749, "band_gap_eV": 4.13, "least_direct_gap_eV": 4.15, "magnetic_order": "none"}, "measured": ["Measured at an unlisted temperature: a = 9.591 Å, b = 6.069 Å, c = 11.902 Å and β = 108.05° (Zeitschrift für Kristallographie 219, 88, 2004; COD 8104000). The relaxed volume is 4.0% larger. In the measured cell, the relaxed fractional coordinates put every atom within 0.05 Å of its measured place."], "notes_on_the_results": {"notes": ["Relaxed AlI₃: space group P2_1/c, 16 atoms in the primitive cell, 42.80 Å³ per atom, 3.95 g/cm³", "Neighbours: Al has 4 I (2 at 2.47 and 2 at 2.64 Å) [AlI₄ tetrahedron, angles 96 to 120°]. I1 has 2 Al at 2.64 Å (84° apart). I2 has 1 Al at 2.47 Å. I3 has 1 Al at 2.47 Å. The shortest Al–Al distance is 3.54 Å.", "The strongest bonds, judged by their lengths, form separate Al₂I₆ groups, and the shortest contact between those is I–I at 4.24 Å.", "Formation energy: −0.749 eV per atom, from fcc Al (space group Fm-3m) and solid I₂ (space group Cmce).", "Magnetism: no moments.", "r²SCAN had relaxed the crystal to 45.36 Å³ per atom.", "Band gap (HSEsol): 4.13 eV, indirect, from a point near k = (0.32, 0.38, 0.3) to Γ. The least direct gap is 4.15 eV, at Γ. Spin–orbit coupling, which is left out, may narrow this gap. In our tests on 207 iodides, pooled over methods from PBE and r²SCAN to hybrids and G₀W₀, it took 0.2 eV off the gap in the median, and up to 0.5. On this structure r²SCAN's gap is 3.63 eV, and its least direct gap is 3.66 eV. Here k is in the reciprocal axes of the conventional cell."]}, "run_times": {"this_calculation": ["r²SCAN single point, 2 runs (16 atoms): 6 s (9 k-points) and 22 s (18 k-points, spin-polarised) on 4 vCPUs (AMD EPYC).", "r²SCAN single point (16 atoms, 60 k-points): 15 s on 16 vCPUs (Intel Xeon).", "r²SCAN relaxation, 2 runs (16 atoms): 11 s (48 k-points, 2 steps) and 12 s (18 k-points, 6 steps) on 16 vCPUs (AMD EPYC).", "HSEsol relaxation (16 atoms, 9 k-points, 6 steps): 6.6 min on 16 vCPUs (AMD EPYC).", "r²SCAN single point with band energies, 3 runs (16 atoms, 18 k-points): from 8 s (bands at 25 k-points) to 18 s (bands at 45 k-points) on 16 vCPUs, summing to 36 s.", "r²SCAN single point with band energies (16 atoms, 18 k-points, bands at 8 k-points): 13 s on 4 vCPUs (AMD EPYC).", "HSEsol single point with band energies (16 atoms, 12 k-points, bands at 1 k-point): 80 s on 32 vCPUs (AMD EPYC).", "Together these used 2.8 vCPU-hours."]}}